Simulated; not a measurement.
{"formula": "Bi2Se3", "space_group": "P2_1/m", "property": "refractive index and optical absorption", "method": {"name": "r²SCAN with spin–orbit coupling, by independent particles, with the shift that would give HSE06's gap without the coupling, and without excitons, local fields or phonons", "program": "dft", "known_error": "In our tests it missed 15 measured gaps of compounds of Tl, Pb or Bi by 0.4 eV on average, mostly too low, and eight refractive indices were 4% too high."}, "notes": ["Each transition is smeared by 0.1 eV, which limits how well an onset is placed.", "The remaining notes are on the crystal's structure and ground state.", "Without spin–orbit coupling, the gap in r²SCAN+rVV10 of a compound of Pb, Bi or Po can be far wider than the real one, as it is in PbTe and Bi₂Te₃.", "With spin–orbit coupling a gap in r²SCAN+rVV10 is usually too narrow, so it needn't be nearer the real one than the gap without."], "values": {"refractive_index_at_long_wavelengths": 4.21, "electronic_permittivity": 17.7, "refractive_index_at_589_nm": 4.78, "refractive_index_at_589_nm_by_polarisation": {"along b": 4.62, "along c": 4.91, "along a": 4.87}, "birefringence_at_long_wavelengths": 0.412, "birefringence_at_589_nm": 0.282, "abbe_number": null, "onset_of_direct_absorption_at_1_per_μm_eV": 0.88, "onset_above_band_gap_eV": 0.13, "onset_of_direct_absorption_at_10_per_μm_eV": 1.33, "direct_absorption_at_589_nm_per_μm": 39, "efficiency_of_an_ideal_solar_cell_0.5_μm_thick_by_direct_absorption_percent": 22.2}, "measured": ["Measured on Bi2Se3 (R-3m): electronic permittivity 25.6 (in the basal plane, infrared reflectivity).", "Measured on Bi2Se3 (R-3m): electronic permittivity 29 (single crystal, in the basal plane, infrared optics).", "Measured on Bi2Se3 (R-3m): electronic permittivity 29 (in the basal plane, 298 K, from oscillator fit, free-carrier term separated, infrared reflectance)."], "structure": {"cell": {"a": 7.2, "b": 4.139, "c": 10.261, "beta": 88.39}, "sites": [["Bi", "2e", 0.0953, 0.25, 0.1455], ["Bi", "2e", 0.747, 0.25, 0.5175], ["Se", "2e", 0.0756, 0.25, 0.6666], ["Se", "2e", 0.4246, 0.25, 0.329], ["Se", "2e", 0.752, 0.25, 0.0148]], "relaxed_in": "r²SCAN+rVV10", "starting_structure": "a calculated one from the Alexandria database"}, "ground_state": {"method": "r²SCAN+rVV10", "program": "dft", "energy_above_hull_meV_per_atom": 13, "magnetic_order": "none"}, "notes_on_the_results": {"notes": ["Every transition is moved up by 0.21 eV, which without the coupling would make the least direct gap 1.46 eV, as in HSE06. The coupling narrows r²SCAN's least direct gap by 0.62 eV, to 0.64 eV, which the shift makes 0.84 eV. It narrows r²SCAN's band gap by 0.61 eV, and the same change turns the 1.35 eV in HSE06 into 0.75 eV.", "Some polarisation reaches 1 per μm at 0.86 eV, and at 0.96 eV all of them do, a spread of 0.09 eV. The first polarisation lies along b and the last at 14° from a, 90° apart.", "Up to 8 eV, the mean ε₂, smoothed, has a peak of 25 at 2.5 eV.", "Light of 589 nm lies above the direct gap, so the index there is the real part of a complex one, which we haven't tested and which can change fast with the wavelength. The mean index doesn't rise from 656 nm to 486, where it is 5.01 and 4.42, so it has no Abbe number.", "Sunlight (AM1.5G) offers 57.9 mA/cm² above the band gap of 0.75 eV, of which a film 500 nm thick on a mirror, with no reflection at its front, absorbs 52.0 by direct transitions. With only the radiative loss of a perfect absorber with that gap, a film's efficiency would be 22.2%.", "Without the coupling, by the same functional and shift, absorption would reach 1 per μm at 1.52 eV, which is 0.17 eV above its band gap of 1.35 eV; the spread between polarisations would be 0.27 eV; at 589 nm the absorption would be 18 per μm and the index 5.15; a film's efficiency would be 27.1%.", "The remaining notes are on the crystal's structure and ground state.", "The crystal lies 13 meV per atom above another structure of this formula, a measured one (COD 9011965) in space group R-3m."]}, "run_times": {"this_property": ["r²SCAN single point, 2 runs (10 atoms): 9 s (36 k-points) and 19 s (126 k-points) on 4 vCPUs (AMD EPYC).", "r²SCAN single point with band energies (10 atoms, 36 k-points, bands at 86 k-points): 10 s on 16 vCPUs (AMD EPYC).", "r²SCAN single point with band energies, 3 runs (10 atoms, 36 k-points): from 14 s (bands at 15 k-points) to 16 s (bands at 50 k-points) on 4 vCPUs (AMD EPYC), summing to 46 s.", "HSE06 single point with band energies (10 atoms, 72 k-points, bands at 9 k-points): 51 s on 16 vCPUs (AMD EPYC).", "r²SCAN+SOC single point with band energies (10 atoms, 36 k-points, with a search for the band edges over many further k-points): 17 s on 16 vCPUs (AMD EPYC).", "r²SCAN+SOC single point with independent-particle optics (10 atoms, 120 k-points, 960-point k-mesh for the optics, 108 empty bands): 50 min on 16 vCPUs (AMD EPYC).", "r²SCAN single point with independent-particle optics (10 atoms, 120 k-points, 960-point k-mesh for the optics, 54 empty bands): 2.4 min on 16 vCPUs (AMD EPYC).", "r²SCAN single point with independent-particle optics (10 atoms, 60 k-points, 54 empty bands): 6.4 min on 4 vCPUs (AMD EPYC).", "Together these used 15 vCPU-hours."]}}